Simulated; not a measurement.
{"formula": "Fe5CuAl6", "space_group": "Cmmm", "property": "relaxed structure and formation energy", "method": {"name": "r²SCAN", "program": "dft", "known_error": "On magnetic metals in our tests, it missed measured formation enthalpies by 0.08 eV per atom and volumes by 2% on average. Its competing phases and elements may have used any of our builds. Put on one zero, their energies agreed within 0.13 meV per atom in nine of ten, but about one magnetic run in fifty ended in another state."}, "notes": ["A learned potential took the relaxation's first steps, and DFT finished it. No distortion of lower symmetry was looked for, except any that an order of spins or orbitals brings, so the crystal may be unstable against one.", "The hull is built from a list of measured and predicted phases of these elements, in the same method. Most of those were relaxed by a learned potential and then loosely by DFT, which in a few left the potential's cell as it was.", "In our tests the cohesive energies of 22 transition metals missed by 0.4 eV per atom on average, and a compound carries its elements' errors in proportion.", "The states at the Fermi level are averaged over about 0.1 eV.", "A label such as Fe1 counts that element's sites, in the structure's order.", "The formation energy is relative to ferromagnetic bcc Fe, fcc Cu and fcc Al.", "Our list of phases has no other structure of this formula, so none was compared.", "r²SCAN puts the magnetic metals Cr, Fe and Co too low in energy beside many of their compounds, so one that has been made can seem unstable, most of all where that element is among its competing phases. In our tests, the formation energies of CoSb, Co₂P, Zr₂Co, HfCo₂, FeGe, FeSi and Cr₃Si lay about 0.1 to 0.2 eV per atom above measured ones, but those of Pt's alloys with Cr or Fe (CrPt₃, FePt, FePt₃ and Fe₃Pt) lay about as far below.", "r²SCAN can give a metal moments that are too large, or that the real one lacks, and can choose the wrong order."], "caution": "Some of these results are doubtful; see the notes after them.", "values": {"formation_energy_eV_per_atom": -0.226, "energy_above_hull_meV_per_atom": 21, "cohesive_energy_eV_per_atom": 4.29, "band_gap_eV": 0.0, "states_at_fermi_level_per_eV_per_atom": 0.28, "unenhanced_sommerfeld_coefficient_mJ_per_K2_per_mol_of_atoms": 0.65, "density_g_per_cm3": 5.48, "volume_Å3_per_atom": 12.75, "magnetic_order": "ferrimagnetic", "kind_of_order_is_decided_in_this_method": true, "net_moment_μB_per_formula_unit": 3.1, "dimensions_of_bonding": 3, "is_polar": false, "nearest_neighbours_Å": {"Fe–Al": 2.58, "Cu–Al": 2.59}, "neighbours": {"Fe1": "8 Al (4 at 2.61 and 4 at 2.64 Å) and 4 Fe at 2.64 Å [cuboctahedron]", "Fe2": "8 Al (6 at 2.63 and 2 at 2.64 Å) and 4 Fe at 2.64 Å [cuboctahedron]", "Fe3": "8 Al (4 at 2.58, 2 at 2.60 and 2 at 2.61 Å), 2 Cu at 2.63 Å and 2 Fe at 2.67 Å [cuboctahedron]", "Cu": "8 Al (4 at 2.59 and 4 at 2.60 Å) and 4 Fe at 2.63 Å [cuboctahedron]", "Al1": "6 Fe (2 at 2.60, 2 at 2.61 and 2 at 2.63 Å), 2 Cu at 2.60 Å and 4 Al at 2.64 Å [cuboctahedron]", "Al2": "7 Fe at 2.58 to 2.64 Å, 1 Cu at 2.59 Å and 4 Al at 2.64 Å [cuboctahedron]"}, "shortest_distances_of_other_pairs_Å": {"Cu–Cu": 3.72}, "lowest_mixture_of_other_formulas": [{"formula": "Fe3Al4", "space_group": "C2/m", "share_of_atoms": 0.467, "formation_energy_eV_per_atom": -0.251, "structure_is_by_analogy": true}, {"formula": "FeCuAl2", "space_group": "P4/mmm", "share_of_atoms": 0.333, "formation_energy_eV_per_atom": -0.254, "structure_is_from": "Alexandria"}, {"formula": "Fe2Al", "space_group": "P-3m1", "share_of_atoms": 0.2, "formation_energy_eV_per_atom": -0.227, "structure_is_from": "Alexandria"}], "energy_above_that_mixture_meV_per_atom": 21}, "structure": {"cell": {"a": 3.724, "b": 11.256, "c": 7.302}, "sites": [["Fe", "2a", 0, 0, 0], ["Fe", "4i", 0, 0.3331, 0], ["Fe", "4j", 0, 0.3349, 0.5], ["Cu", "2d", 0, 0, 0.5], ["Al", "4l", 0, 0.5, 0.2514], ["Al", "8n", 0, 0.1667, 0.2548]], "relaxed_in": "r²SCAN", "before_relaxation": {"source": "a calculated one from the Alexandria database", "space_group": "Cmmm", "cell": {"a": 4.056, "b": 12.177, "c": 5.837}, "sites": [["Fe", "2a", 0, 0, 0], ["Fe", "4i", 0, 0.338, 0], ["Fe", "4j", 0, 0.3373, 0.5], ["Cu", "2d", 0, 0, 0.5], ["Al", "4l", 0, 0.5, 0.2427], ["Al", "8n", 0, 0.1724, 0.2466]]}}, "notes_on_the_results": {"notes": ["The crystal's relaxation moved far from the starting structure."]}, "run_times": {"relaxation_and_ground_state": ["The learned potential PET-OMat, first guess at the structure, which DFT may not use (12 atoms): 10 s on 4 vCPUs (Intel Xeon).", "r²SCAN single point (12 atoms, 72 k-points, spin-polarised): 3.5 min on 4 vCPUs (AMD EPYC).", "r²SCAN single point (12 atoms, 288 k-points, spin-polarised, light settings): 22 s on 16 vCPUs (AMD EPYC).", "r²SCAN relaxation, 9 runs (spin-polarised): from 8 s (12 atoms, 240 k-points, 2 steps) to 46 s (24 atoms, 120 k-points, 9 steps) on 16 vCPUs (AMD EPYC), summing to 3.3 min.", "r²SCAN single point (12 atoms, 320 k-points, light settings): 9 s on 4 vCPUs (AMD EPYC).", "r²SCAN single point, 54 runs (spin-polarised): from 7 s (12 atoms, 384 k-points, light settings) to 89 s (24 atoms, 192 k-points, light settings) on 16 vCPUs (AMD EPYC), summing to 21 min.", "r²SCAN single point with band energies (12 atoms, 600 k-points, bands at 235 k-points, spin-polarised): 24 s on 16 vCPUs (AMD EPYC).", "Together these used 6.9 vCPU-hours."]}}